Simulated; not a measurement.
{"formula": "Fe10Al6B", "space_group": "P-31m", "property": "magnetic ground state among collinear orders", "method": {"name": "r²SCAN", "program": "dft", "known_error": "On metals of V to Ni other than oxides and halides in our tests, it told rightly whether a magnet has a net moment or is an antiferromagnet in 82 of 96, made strong magnets' net moments 14% too large on average, and gave moments to 13 of 22 that have no magnetic order. Its competing phases and elements may have used any of our builds. Put on one zero, their energies agreed within 0.13 meV per atom in nine of ten, but about one magnetic run in fifty ended in another state."}, "notes": ["The moments are spins alone, and a site's is that within a sphere whose radius is about 0.4 of its atom's shortest bond.", "A label such as Fe1 counts that element's sites, in the structure's order.", "Moments that are too large can reverse the polarisation's sign, as they do in iron.", "r²SCAN puts the magnetic metals Cr, Fe and Co too low in energy beside many of their compounds, so one that has been made can seem unstable, most of all where that element is among its competing phases.", "In our tests r²SCAN made most magnetic metals' net moments too large, a few by over half. A weak moment can be several times too large, and even a large one may not be real."], "caution": "Some of these results are doubtful; see the notes after them.", "structure": {"cell": {"a": 7.112, "c": 4.744}, "sites": [["Fe", "2c", "1/3", "2/3", 0], ["Fe", "2d", "1/3", "2/3", 0.5], ["Fe", "6k", 0.2315, 0, 0.2663], ["Al", "6k", 0.4025, 0, 0.7529], ["B", "1a", 0, 0, 0]], "relaxed_in": "r²SCAN", "starting_structure": "a calculated one from the Alexandria database"}, "values": {"magnetic_order": "ferromagnetic", "kind_of_order_is_decided_in_this_method": true, "net_moment_μB_per_formula_unit": 23.19, "magnetisation_T": 1.3, "site_moments_μB": {"Fe1": 2.28, "Fe2": 2.39, "Fe3": 2.54, "Al": -0.11, "B": -0.19}, "spin_polarisation_at_fermi_level_percent": -50, "list_of_orders": [{"order": "parallel spins", "energy_meV_per_magnetic_atom": 0}, {"order": "spins opposed in half of the Fe1–Fe2 pairs at 2.37 Å, none of the Fe3–Fe3 pairs at 2.76 Å and none of the Fe2–Fe3 pairs at 3.02 Å", "energy_meV_per_magnetic_atom": 114}, {"order": "spins opposed in half of the Fe1–Fe2 pairs at 2.37 Å, none of the Fe3–Fe3 pairs at 2.76 Å and all of the Fe2–Fe3 pairs at 3.02 Å", "energy_meV_per_magnetic_atom": 162}, {"order": "spins opposed in all of the Fe1–Fe2 pairs at 2.37 Å, 2/3 of the Fe3–Fe3 pairs at 2.76 Å and half of the Fe2–Fe3 pairs at 3.02 Å", "energy_meV_per_magnetic_atom": 265}]}, "ground_state": {"method": "r²SCAN", "program": "dft", "energy_above_hull_meV_per_atom": 122}, "notes_on_the_results": {"notes": ["By their coarse meshes of k-points, the list's energies can be several meV off.", "The polarisation is averaged over about 0.1 eV, and is negative since it favours the minority spin.", "This is the lowest state found from 18 collinear starts. The list's distances and energies, per Fe, are from rougher runs with fewer k-points, on the structure relaxed from parallel spins. With the two compared states relaxed and with the full k-points, the best other state lies 106 meV per Fe higher. The list leaves out further states, from +162 up."]}}